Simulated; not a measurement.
{"formula": "Mg3Ag3Ga8", "space_group": "Immm", "property": "plasma frequency and Fermi velocity", "method": {"name": "r²SCAN", "program": "The DFT code and BoltzTraP2 26.3.1", "known_error": "In our tests on 28 metals, its plasma frequencies missed the measured ones by 13% in the median and were mostly too high, most of all in the magnets Fe and FeSn, at 1.7 and 2.6 times the measured."}, "notes": ["BoltzTraP2 interpolated the bands from 980 irreducible k-points. The sums over the Fermi surface are at 300 K, without spin–orbit coupling. The plasma frequency is Drude's, unscreened. All electrons are taken to have one mean free path λ, which isn't calculated. Correlations that make electrons heavier are left out."], "values": {"plasma_frequency_eV": 5.02, "rms_fermi_velocity_1e5_m_per_s": 9.2, "resistivity_times_mean_free_path_1e-16_ohm_m2": 18.8, "lowest_plasma_frequency_eV": 4.3, "highest_plasma_frequency_eV": 5.7, "resistivity_times_mean_free_path_along_best_axis_1e-16_ohm_m2": 15.2, "resistivity_times_mean_free_path_along_worst_axis_1e-16_ohm_m2": 24.0}, "structure": {"cell": {"a": 4.108, "b": 10.065, "c": 12.198}, "sites": [["Mg", "2a", 0, 0, 0], ["Mg", "4i", 0, 0, 0.3096], ["Ag", "2d", 0.5, 0, 0.5], ["Ag", "4h", 0, 0.1914, 0.5], ["Ga", "8l", 0, 0.2802, 0.1442], ["Ga", "8l", 0, 0.377, 0.3422]], "relaxed_in": "r²SCAN", "starting_structure": "a calculated one from the Alexandria database"}, "ground_state": {"method": "r²SCAN", "program": "dft", "energy_above_hull_meV_per_atom": 21, "magnetic_order": "none"}, "notes_on_the_results": {"notes": ["The plasma frequency is 5.70 eV along a, 4.96 along c and 4.30 along b, with a root mean square of 5.02. On their own k-mesh, these sums have 0.21 states per eV and atom at the Fermi level.", "The resistivity times λ is 15.2 × 10⁻¹⁶ Ω m² along a, 19.3 along c and 24.0 along b, with a harmonic mean of 18.8."]}, "run_times": {"this_property": ["r²SCAN single point with band energies, 7 runs (14 atoms, 192 k-points): from 13 s (bands at 60 k-points) to 62 s (bands at 980 k-points) on 16 vCPUs (AMD EPYC), summing to 3.1 min.", "BoltzTraP2, band interpolation and Boltzmann transport, 4 runs (14 atoms): from 7 s (8 bands, 60 irreducible k-points) to 15 s (9 bands, 980 irreducible k-points) on 4 vCPUs (AMD EPYC), summing to 45 s.", "Together these used 53 vCPU-minutes."]}}